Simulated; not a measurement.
{"material": "amorphous SiO₂/largely crystalline HfO₂ with an oxide layer of 75% Gd and 25% Be", "family": "dipole layers between amorphous silica and largely crystalline hafnia", "design": {"dopant": "Be", "codopant": "Gd", "share": 75}, "added_cations_1e14_per_cm2": {"Be": 1.81, "Gd": 5.44}, "method": "Learned potentials made this structure. NEP89 quenched the two films, and PET-MAD relaxed them, and then, with every mass set to 25 u, melted the middle of the stack at 5000 K, held it at 3200 K for 4.5 ps, cooled it to 1400 K in 9 ps and then to 100 K, and relaxed it. r²SCAN in VASP at 420 eV (PAW, Γ point, dipole correction) then relaxed it for up to 12 steps, towards 0.12 eV/Å. Atoms tagged 0 stayed where the potentials put them, and those tagged 2 moved as one body. A threshold shift is the vacuum step of a blank, which is the same stack with a layer of HfO₂, less this stack's. The learned potential is poor for open 4f shells, so it melted Y in place of Gd, and only the DFT relaxation tells the two apart. There Gd is trivalent, with its 4f electrons held in the core, so their levels are left out of the gap. Our DFT code has no PAW file of Eu, Gd or Yb with 4f in the core, so VASP calculated these cells. The undoped ones are our DFT code's.", "check_against_measurements": {"summary": "This method missed its check against measured shifts twice. At first, against the stack with no layer, only three of La, Al, Y, Mg and Sc had the right sign, where four were asked. The blank was brought in after that, and Ti, Ta, Sr and three lanthanides were tried, the last with Y standing in for them in the melt. Differences between layers were then 0.32 V off (root mean square), where 0.25 was allowed and predicting no change gives 0.44. Against the blank, ten of the 11 shifts were too negative, and two of the three measured as positive weren't reproduced. The most negative shift was about twice the largest reported for it, and for the four new elements with negative measured shifts, differences were no better than predicting none. So the check supports a large change's direction, and not its size. Most measured doses are unknown, and two values are inferred from abstracts. The other elements, and the gap, thickness and energy, are unchecked.", "properties": {"threshold shift": {"bar": "missed, with differences between layers 0.32 V off, where 0.25 was allowed and predicting no change gives 0.44, and two of three measured positive shifts not reproduced", "least_change_taken_as_resolved": "0.75 V"}}}, "limits": "There is no silicon channel, gate metal or fixed charge, and the layer was put at the interface by hand. The potentials have no explicit long-range electrostatics. PET-MAD's energies favour large dipoles more than r²SCAN's do, so it probably exaggerates differences between layers. The slab's free faces can set its gap. The melt's height is fixed by an assumed volume for each oxide, which the added thickness mostly repeats.", "zero_of_the_shifts": "The blank only adds HfO₂ to HfO₂, which should shift nothing, yet its vacuum step lies 0.26 ± 0.05 V from that of the stack with no layer, for an unknown cause. So the zero of these shifts is unsure by about that much, and those from the blank were mostly more negative than the measured ones.", "cells": 125, "threshold_shift_V": {"mean": -0.339, "standard_error": 0.062}, "added_thickness_angstrom": {"mean": 2.254, "standard_error": 0.024}, "slab_gap_r2SCAN_plus_HSE06_opening_eV": {"mean": 5.075, "standard_error": 0.049}, "energy_per_cation_from_crystalline_oxide_eV": {"mean": -0.03, "standard_error": 0.028}, "single_cells_shifts_V": [0.06, 0.62, -1.68, -0.67, 0.38, 0.88, 0.44, -0.63, -0.58, -0.67, -0.12, -0.25, -0.15, -0.26, 0.62, 0.24, -0.43, 0.24, 0.1, 0.28, 0.08, 0.21, -0.67, -0.33, -0.89, 0.38, -0.86, -0.19, -1.43, -0.74, -1.4, -0.84, -0.03, 0.16, -0.18, -0.68, -0.83, -0.09, 0.39, -0.68, -0.03, -0.19, -0.52, -0.58, 0.56, -1.87, -0.62, 0.99, -0.43, -0.58, -1.56, -0.6, -0.27, 0.17, 0.6, -0.46, -0.12, -1.56, 0.17, 0.71, -0.52, -0.54, -0.1, -0.85, 0.5, -0.17, -0.11, 0.31, -0.67, 0.06, 0.41, 0.08, -0.23, -1.38, -0.5, -1.24, -0.72, -0.01, -1.14, -1.06, -1.03, -0.85, -0.27, -1.63, -0.24, -0.78, -0.94, 0.32, -1.29, -0.8, -0.67, -1.29, 0.99, -1.07, -0.56, -0.08, -1.52, -0.77, 0.17, 0.4, 0.16, 0.37, 0.36, -0.42, -1.74, -2.9, -1.36, -0.4, -1.52, -0.21, -0.1, -0.3, 0.7, -0.22, 0.68, -0.3, 0.62, -1.04, 0.87, -0.04, 0.03, 0.48, 0.3, -0.23, -0.04], "report": "Means over 125 cells, each ± its standard error. Learned potentials melted, quenched and relaxed them, and r²SCAN relaxed their middles further.\nLeft out: 2 because the gap was under 0.2 eV; 1 because an atom of the melt reached an outer face.\nThreshold shift from the blank: −0.34 ± 0.06 V. Single cells scatter by 0.70 V, with quartiles of −0.74, −0.25 and +0.17 V.\nThat is a dipole of −0.12 ± 0.02 D for each added cation, counted positive where the hafnia's side is positive.\nFrom the stack with no layer, the shift would be −0.07 ± 0.06 V. The check against measurements didn't settle which zero is better.\nFormal ionic charges on the same atoms, with no electronic screening, would give −0.34 ± 0.25 V from the blank.\nNo measured shift was compared for Be.\nMeasured with Gd alone, in other stacks: about −0.35 V from a cap of unknown dose, though +0.11 V without the gate's silicon overlayer (Caraveo-Frescas et al., Applied Physics Letters, 2012).\nBe: effective coordination number 3.2, with Be–O bonds of 1.58 Å. Of its oxygens, 47% also bind Si and 51% Hf. Its depths have a standard deviation of 2.4 Å.\nGd: effective coordination number 5.2, with Gd–O bonds of 2.29 Å. Of its oxygens, 48% also bind Si and 59% Hf. Its depths have a standard deviation of 1.9 Å.\nAgainst the stack with no layer, Si–O–Si bridges change by −3.1 ± 0.2 a cell, and oxygens on just one Si by +6.2 ± 0.4. Against the blank, whose HfO₂ itself opens about two bridges, they change by −1.0 ± 0.2 and +2.1 ± 0.4.\nThickness added to the stack with no layer: +2.25 ± 0.02 Å. The melt was held 2.34 Å taller, by an assumed 32.2 Å³ for each added cation with its oxygen, so this thickness mostly repeats an input.\nGap of the whole slab: 5.08 ± 0.05 eV, against 5.10 in the blank. It is r²SCAN's mean of 4.02 eV, plus the 1.06 eV that HSE06 adds in 4 of the cells.\nIn r²SCAN the highest filled state lies 93% on O, with 25% in the two unmelted outer layers. In r²SCAN the lowest empty state lies 70% on Hf, 19% on O, 7% on Gd, with 68% in the two unmelted outer layers. A state's shares are of its weight inside VASP's PAW spheres, and another division would give other shares.\nEnergy to take in a cation from BeO (space group 186, relaxed in r²SCAN in VASP) and Gd₂O₃ (space group 206, relaxed in r²SCAN in VASP): −0.03 ± 0.03 eV. It includes what the fast quench leaves in the glass.\nThe learned potential is poor for open 4f shells, so it melted Y in place of Gd, and only the DFT relaxation tells the two apart. The undoped ones are our DFT code's.\nr²SCAN's root mean square force on the melted atoms was 0.28 eV/Å before it relaxed them. The largest force left in a cell has a median of 0.16 eV/Å, and is at most 1.35.", "run_times": ["melt and quench of 2 cells with the learned potential PET-MAD, 64 runs (163 atoms): 2,070 to 7,181 s each on 4 vCPUs (AMD EPYC, Intel Xeon).", "r²SCAN relaxation in VASP, 127 runs (163 atoms): 736 to 7,932 s each on 16 vCPUs (AMD EPYC, Intel Xeon).", "HSE06 single point in VASP, 4 runs (163 atoms): 1,262 to 3,246 s each on 16 vCPUs (AMD EPYC)."]}